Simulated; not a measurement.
{"formula": "Cr3C2", "space_group": "Pnma", "property": "magnetic ordering temperature, exchange couplings and magnons", "method": {"name": "r²SCAN linear response, with a classical Monte Carlo", "program": "The DFT code and UppASD 6.0.2"}, "notes": ["The spins are turned slightly, with all the electrons free to relax, and the energy is mapped on E = −Σ J e·e over pairs of unit vectors, so a positive J favours parallel spins.", "The model leaves out anisotropy, which can hold a collinear order against a small gain.", "The Curie–Weiss temperature is much rougher than an ordering temperature, and can have the wrong sign where couplings compete.", "A coupling's neighbours are the number of such pairs that an atom of its first site has, on average.", "An element's sites are numbered as they come in the structure.", "The remaining notes are on the crystal's structure and ground state.", "r²SCAN can give a metal moments that are too large, or that the real one lacks, and can choose the wrong order."], "caution": "Some of these results are doubtful; see the notes after them.", "structure": {"cell": {"a": 5.543, "b": 2.795, "c": 11.504}, "sites": [["Cr", "4c", 0.0233, 0.25, 0.0971], ["Cr", "4c", 0.181, 0.25, 0.7269], ["Cr", "4c", 0.3674, 0.25, 0.9303], ["C", "4c", 0.0982, 0.25, 0.294], ["C", "4c", 0.2338, 0.25, 0.5461]], "relaxed_in": "r²SCAN", "starting_structure": "a measured one from the Crystallography Open Database"}, "values": {"neel_temperature_K": 268, "mean_field_temperature_K": 444, "curie_weiss_temperature_K": -473, "model_keeps_the_order": false, "magnon_bandwidth_meV": null, "mean_spins_with_what_they_induce_μB": {"Cr1": 1.7, "Cr2": 0.69, "Cr3": 0.91}, "chief_couplings": [{"pair": "Cr2–Cr3", "distance_Å": 2.51, "neighbours": 1, "spins": "parallel", "J_meV": -3.8}, {"pair": "Cr2–Cr3", "distance_Å": 2.56, "neighbours": 1, "spins": "parallel", "J_meV": -9.0}, {"pair": "Cr3–Cr3", "distance_Å": 2.59, "neighbours": 2, "spins": "opposed", "J_meV": -19.1}, {"pair": "Cr1–Cr3", "distance_Å": 2.6, "neighbours": 2, "spins": "opposed", "J_meV": -23.2}, {"pair": "Cr1–Cr2", "distance_Å": 2.62, "neighbours": 2, "spins": "opposed", "J_meV": -20.3}, {"pair": "Cr1–Cr2", "distance_Å": 2.71, "neighbours": 2, "spins": "opposed", "J_meV": -7.8}, {"pair": "Cr1–Cr1", "distance_Å": 2.65, "neighbours": 2, "spins": "opposed", "J_meV": -15.4}, {"pair": "Cr1–Cr1", "distance_Å": 2.8, "neighbours": 2, "spins": "parallel", "J_meV": -29.0}, {"pair": "Cr1–Cr1", "distance_Å": 5.59, "neighbours": 2, "spins": "parallel", "J_meV": -13.9}]}, "ground_state": {"method": "r²SCAN", "program": "dft", "energy_above_hull_meV_per_atom": 0, "magnetic_order": "antiferromagnetic"}, "notes_on_the_results": {"notes": ["The state that began with all its spins parallel has lost its moments, and lies 50 meV per spin above this order in r²SCAN, which is far less than parallel spins do in the model. So its spins don't follow the model, and none of these values can be relied on.", "In this calculation it is a metal.", "All of one atom's couplings add up to: Cr1 +161, Cr2 +49.7, Cr3 +85.5 meV. In such a sum each counts as positive where it favours this order. The model fades them out between 12 and 24 Å, and each sum is of the faded ones, though the chief couplings are given whole. Couplings that aren't listed change these sums markedly. In the model, parallel spins lie 108 meV per spin above this order, with the structure held.", "Cooled in UppASD, the model ends in a spiral or canted state, 0.15 meV per spin below this order. That gain is 0.3% of the cooled state's energy. In that state the Cr1–Cr2 pairs at 2.71 Å that are opposed in this order have a mean cosine of −0.77, and the Cr2–Cr2 pairs at 2.82 Å that are parallel in this order have a mean cosine of +0.65.", "In a classical Monte Carlo (UppASD) the cooled state orders at 268 K, against 444 K in mean field. That state isn't the collinear order that was calculated, but is nearly level with it and has no net moment either, so its temperatures are taken for the crystal's. Pairs with the small moments of Cr2 and Cr3 carry 74% of the couplings. Such moments change their size as they turn, which the model leaves out, so the temperatures are rough. Couplings that oppose this order cancel 61% of those that favour it. The Monte Carlo's figure is sensitive to errors in that share.", "The response is on a k-mesh of 648 points, with a smearing of 0.1 eV.", "A metal's distant couplings converge slowly. In our test on 142 metals of up to 16 atoms, by the force theorem, a k-mesh 1.5 times as fine, with the couplings faded out by 36 Å, changed the mean-field temperature by a median 1%. It changed those stiffnesses and magnon speeds that we would give as values by a median 3%, and one in ten by over 14%, and it reversed the order's stability against small turns in 9 of the metals.", "The remaining notes are on the crystal's structure and ground state.", "Learned potentials relaxed some other structures of this formula and put them higher, and DFT didn't calculate them, so one may still be lower."]}, "run_times": {"this_property": ["r²SCAN single point (20 atoms, 80 k-points, spin-polarised, light settings): 2.2 min on 4 vCPUs (AMD EPYC).", "r²SCAN single point with exchange couplings (20 atoms, 648 k-points, spin-polarised): 74 min on 60 vCPUs (Intel Xeon).", "UppASD, classical Heisenberg Monte Carlo temperature scan with the model's ground state (12 spins and 23,500 couplings per cell, supercells of some thousands of spins): 25 min on 4 vCPUs (AMD EPYC).", "Together these used 76 vCPU-hours."]}}